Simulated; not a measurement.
{"formula": "MgFeV(P2O7)2", "space_group": "P1", "property": "orbital make-up of the electronic states", "method": {"name": "r²SCAN+U (U = 2.5 eV on Fe and 1 eV on V), with Löwdin's projections of the states", "program": "our DFT code", "known_error": "In our tests on eleven compounds of Cr to Ni, VASP's U, which acts on other orbitals than our DFT code's, gave the d states 1 to 9 points more of the valence edge, in one made the lowest empty state another band's, and moved the d states' centre up by up to 0.4 eV and the anion's p down by up to 0.6 in the five where those were compared, while another choice of orbitals often changes a share by 10 to 60% of itself."}, "notes": ["Our DFT code projects the states on free atoms' orbitals, made orthogonal by Löwdin's method, and our own script averages over energy, so counts and shares are approximate.", "A shell's centre is the mean energy of the middle 80% of its filled states, over all its element's atoms, and its marks are the means around their 10% and 90% points. Its count includes its share of the bonds, so a formally empty shell has one too.", "Energies are from the valence-band top, and states are counted down to −12 eV. A shell may have gaps between its marks, so its centre is a mean and needn't be a level. Weight in a distant band can pull a mark far out, and the centre too.", "The U lowers the filled states of the shell that it acts on and raises the empty ones, so these figures depend on its size.", "The shares of the highest filled and the lowest empty state are means over any states that are degenerate with them. Those within 0.3 eV can differ, since a flatter band nearby can outweigh that state.", "The rest of the states lies in shells that aren't named, such as most elements' outer s, or in no orbital, as between the atoms. Most metals' empty p shells aren't projected on, so their neighbours' counts and shares take in part of that weight.", "The remaining notes are on the crystal's structure and ground state.", "In our tests on oxides, the gap in r²SCAN with a U missed measured ones by 0.5 eV on average, and was about as often too wide as too narrow.", "r²SCAN+U can choose the wrong magnetic order, or give one to a crystal that really has none."], "caution": "Some of these results are doubtful; see the notes after them.", "values": {"filled_shells": {"Fe 3d": {"electrons_per_atom": 5.6, "centre_eV": -7.0, "lower_mark_eV": -8.9, "upper_mark_eV": -3.1}, "V 3d": {"electrons_per_atom": 3.0, "centre_eV": -2.15, "lower_mark_eV": -6.9, "upper_mark_eV": 0.0}, "P 3p": {"electrons_per_atom": 1.1, "centre_eV": -6.81, "lower_mark_eV": -10.2, "upper_mark_eV": -3.7}, "O 2p": {"electrons_per_atom": 5.1, "centre_eV": -4.45, "lower_mark_eV": -8.2, "upper_mark_eV": -2.1}}, "shares_within_0.3_eV_of_the_valence_band_top_percent": {"V 3d": 75, "O 2p": 22, "P 3p": 1, "the rest": 2}, "shares_within_0.3_eV_of_the_conduction_band_bottom_percent": {"Fe 3d": 68, "V 3d": 21, "O 2p": 9, "P 3p": 1, "the rest": 2}, "shares_of_the_highest_filled_state_percent": {"V 3d": 73, "O 2p": 24, "P 3p": 1, "the rest": 2}, "shares_of_the_lowest_empty_state_percent": {"Fe 3d": 90, "O 2p": 8, "P 3p": 1, "the rest": 1}}, "structure": {"cell": {"a": 4.885, "b": 6.869, "c": 8.221, "alpha": 90.1, "beta": 88.61, "gamma": 70.92}, "sites": [["Mg", "1a", -0.0029, -0.0074, 0.008], ["Fe", "1a", 1.0106, 0.9633, 0.62], ["V", "1a", 0.5788, 0.4294, 0.1441], ["P", "1a", 0.0273, 0.6087, 0.9163], ["P", "1a", 0.186, 0.1787, 0.3214], ["P", "1a", 0.4156, 0.2078, 0.8171], ["P", "1a", 0.5956, 0.7805, 0.4143], ["O", "1a", 0.0677, 0.1872, 0.4927], ["O", "1a", 0.1993, 0.6616, 0.0549], ["O", "1a", 0.2014, 0.0881, 0.8295], ["O", "1a", 0.2373, 0.4464, 0.794], ["O", "1a", 0.3311, 0.3364, 0.2885], ["O", "1a", 0.4051, 0.7868, 0.5632], ["O", "1a", 0.4187, 0.9542, 0.2873], ["O", "1a", 0.5719, 0.1964, 0.9801], ["O", "1a", 0.6193, 0.1539, 0.6735], ["O", "1a", 0.6688, 0.5848, 0.3136], ["O", "1a", 0.7928, 0.5265, 0.9728], ["O", "1a", 0.8701, 0.8267, 0.4516], ["O", "1a", 0.9178, 0.8097, 0.8217], ["O", "1a", 0.9593, 0.1836, 0.1924]], "relaxed_in": "r²SCAN+U (U = 2.5 eV on Fe and 1 eV on V)", "starting_structure": "a calculated one from the Materials Project"}, "ground_state": {"method": "r²SCAN+U", "program": "our DFT code", "energy_above_hull_meV_per_atom": 26, "magnetic_order": "antiferromagnetic"}, "notes_on_the_results": {"notes": ["What a shell has below the lowest energy that is counted, as in the 2s bands of N, O and F, is left out, so its count can be short. That limit may run through a band here, so the marks and centres of P 3p may depend on it.", "The remaining notes are on the crystal's structure and ground state.", "The electrons with a U may settle in several states, and this is the lowest that a search found in this cell."]}, "run_times": {"this_property": ["Our DFT code, r²SCAN+U single point with density of states (42 atoms, 48 k-points, 441-point k-mesh for the density of states, spin-polarised): 6.4 min on 16 vCPUs (AMD EPYC)."]}}